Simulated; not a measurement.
{"formula": "TlAgS", "space_group": "Pnma", "property": "phonon spectrum", "method": {"name": "harmonic phonons by finite displacements in r²SCAN", "program": "The DFT code for the forces and phonopy 4.13 for the interpolation, with our own scripts for the force constants and sums", "known_error": "In our tests of r²SCAN on insulators without moments, the highest optical frequency at Γ, without any longitudinal shift, was typically 1.3% from the measured one (91 crystals) and the entropy at 298 K 1.2% (62), with nine in ten within about 6 and 4%, but one soft polar mode was 30% too low."}, "notes": ["The force constants are from frozen waves at 8 distinct wavevectors, on a superlattice that is at least 8 Å across.", "The LO–TO splitting is from Born charges and ε∞ found by perturbation theory with r²SCAN.", "On a superlattice under 10 Å across the displacements may be off by 5% or more, since it has few of the long waves on which they rest.", "The sums over the modes are given whether or not the crystal survives to each temperature, and leave out anharmonicity and thermal expansion.", "An instability between the calculated wavevectors could be missed, as could a weak one to a uniform strain.", "The Debye temperature is that of a Debye spectrum with the same mean frequency, and can lie far from the usual one, which rests on the sound waves.", "The dispersion's lines are in the reciprocal axes of the conventional cell, and run from Γ up to the wave that doubles the primitive cell. A point with * is interpolated, which is least sure for the lowest branches, and can make a real mode imaginary. At ζ = 0 the longitudinal modes have their shift for that direction. On a superlattice under 10 Å across, a low mode with * can be off by half or more, as one was in our test of HfVGe.", "Wavevectors q are in the reciprocal axes of the conventional cell.", "The vibrations are calculated without spin–orbit coupling, which can shift them with such heavy atoms.", "The remaining notes are on the crystal's structure and ground state.", "r²SCAN puts Cu's and Ag's filled d levels too high, so such a compound's gap is typically 0.6 to 1.1 eV too narrow, and can close."], "caution": "The crystal's structure or ground state is in some doubt; see the notes after the results.", "values": {"has_imaginary_modes": false, "highest_frequency_cm-1": 279, "optical_frequencies_at_gamma_cm-1": [25, 27, 32, 33, 33, 35, 37, 43, 43, 43, 46, 47, 50, 51, 53, 55, 56, 63, 65, 83, 103, 104, 110, 123, 156, 200, 206, 208, 218, 248, 255, 258, 265], "frequencies_at_zone_boundary_cm-1": {"q = (1/2, 0, 0)": [18, 18, 22, 22, 29, 29, 34, 34, 38, 38, 41, 41, 42, 42, 48, 48, 52, 52, 57, 57, 60, 60, 100, 100, 115, 115, 160, 160, 203, 203, 214, 214, 251, 251, 262, 262], "q = (0, 1/2, 1/2)": [20, 20, 30, 30, 33, 33, 36, 36, 38, 38, 40, 40, 42, 42, 48, 48, 54, 54, 62, 62, 79, 79, 95, 95, 117, 117, 132, 132, 239, 239, 245, 245, 259, 259, 278, 278], "q = (0, 1/2, 0)": [21, 21, 34, 34, 35, 35, 38, 38, 40, 40, 42, 42, 47, 47, 49, 49, 61, 61, 61, 61, 80, 80, 88, 88, 123, 123, 126, 126, 246, 246, 246, 246, 259, 259, 279, 279], "q = (1/2, 0, 1/2)": [23, 23, 25, 25, 28, 28, 30, 30, 45, 45, 45, 45, 45, 45, 48, 48, 50, 50, 55, 55, 75, 75, 83, 83, 117, 117, 126, 126, 235, 235, 236, 236, 240, 240, 251, 251], "q = (0, 0, 1/2)": [23, 23, 24, 24, 31, 31, 31, 31, 39, 39, 41, 41, 50, 50, 50, 50, 52, 52, 54, 54, 77, 77, 85, 85, 106, 106, 132, 132, 231, 231, 236, 236, 239, 239, 258, 258], "q = (1/2, 1/2, 0)": [27, 27, 27, 27, 37, 37, 37, 37, 42, 42, 42, 42, 48, 48, 48, 48, 60, 60, 60, 60, 85, 85, 85, 85, 124, 124, 124, 124, 246, 246, 246, 246, 270, 270, 270, 270], "q = (1/2, 1/2, 1/2)": [28, 28, 28, 28, 33, 33, 33, 33, 40, 40, 40, 40, 42, 42, 42, 42, 59, 59, 59, 59, 89, 89, 89, 89, 125, 125, 125, 125, 242, 242, 242, 242, 270, 270, 270, 270]}, "dispersion_cm-1": {"(ζ, 0, 0)": {"ζ = 0": [0, 0, 0, 25, 27, 32, 33, 34, 35, 37, 43, 43, 43, 46, 47, 50, 51, 53, 55, 57, 63, 65, 99, 103, 104, 123, 156, 161, 200, 206, 208, 218, 248, 255, 258, 265], "ζ = 1/4*": [10, 12, 17, 23, 28, 33, 33, 34, 35, 38, 40, 42, 43, 46, 46, 49, 51, 54, 55, 57, 62, 62, 99, 102, 108, 121, 157, 161, 201, 205, 210, 217, 249, 254, 259, 264], "ζ = 1/2": [18, 18, 22, 22, 29, 29, 34, 34, 38, 38, 41, 41, 42, 42, 48, 48, 52, 52, 57, 57, 60, 60, 100, 100, 115, 115, 160, 160, 203, 203, 214, 214, 251, 251, 262, 262]}, "(0, ζ, 0)": {"ζ = 0": [0, 0, 0, 25, 27, 32, 33, 33, 35, 37, 43, 43, 43, 47, 50, 51, 53, 55, 56, 61, 63, 65, 83, 103, 104, 110, 123, 156, 200, 206, 218, 248, 255, 258, 258, 265], "ζ = 1/4*": [21, 23, 28, 29, 31, 34, 36, 36, 36, 43, 44, 46, 49, 50, 50, 51, 56, 57, 57, 60, 72, 75, 86, 102, 115, 116, 120, 135, 219, 223, 239, 250, 254, 262, 267, 273], "ζ = 1/2": [21, 21, 34, 34, 35, 35, 38, 38, 40, 40, 42, 42, 47, 47, 49, 49, 61, 61, 61, 61, 80, 80, 88, 88, 123, 123, 126, 126, 246, 246, 246, 246, 259, 259, 279, 279]}, "(0, 0, ζ)": {"ζ = 0": [0, 0, 0, 25, 27, 32, 33, 33, 35, 37, 43, 43, 44, 46, 47, 50, 51, 53, 56, 63, 63, 67, 83, 103, 104, 110, 124, 156, 206, 208, 218, 248, 249, 255, 258, 265], "ζ = 1/4*": [14, 15, 25, 25, 30, 31, 31, 33, 35, 37, 40, 43, 46, 47, 48, 51, 51, 53, 56, 56, 69, 72, 84, 97, 106, 108, 123, 147, 216, 217, 225, 243, 251, 251, 252, 264], "ζ = 1/2": [23, 23, 24, 24, 31, 31, 31, 31, 39, 39, 41, 41, 50, 50, 50, 50, 52, 52, 54, 54, 77, 77, 85, 85, 106, 106, 132, 132, 231, 231, 236, 236, 239, 239, 258, 258]}}, "density_of_states": {"bin_width_cm-1": 20, "percent_of_modes": [1, 25, 27, 5, 7, 5, 6, 1, 0, 0, 1, 5, 10, 6]}, "mean_frequency_cm-1": 101, "mean_frequency_by_element_cm-1": {"Tl": 42, "Ag": 73, "S": 188}, "debye_temperature_of_the_mean_frequency_K": 193, "widest_gap_cm-1": 39, "branch_groups": [{"branches": 28, "range_cm-1": [0, 161], "kinetic_energy_percent": {"Tl": 43, "Ag": 40, "S": 17}}, {"branches": 8, "range_cm-1": [200, 279], "kinetic_energy_percent": {"S": 90}}], "zero_point_energy_meV_per_atom": 18.7, "vibrational_free_energy_meV_per_atom": {"50 K": 16, "100 K": 5, "200 K": -32, "298 K": -80, "600 K": -271, "1000 K": -584}, "vibrational_entropy_J_per_K_mol_atoms": {"50 K": 14.5, "100 K": 26.8, "200 K": 42.0, "298 K": 51.5, "600 K": 68.7, "1000 K": 81.3}, "isochoric_heat_capacity_J_per_K_mol_atoms": {"50 K": 15.3, "100 K": 20.2, "200 K": 23.3, "298 K": 24.2, "600 K": 24.7, "1000 K": 24.9}, "isochoric_specific_heat_at_298_K_J_per_g_K": 0.21, "mean_on_site_force_constant_N_per_m": {"Tl": 25, "Ag": 51, "S": 78}, "rms_displacement_along_one_axis_at_298_K_Å": {"Tl": 0.176, "Ag": 0.181, "S": 0.161}, "rms_displacement_along_one_axis_at_0_K_Å": {"Tl": 0.048, "Ag": 0.055, "S": 0.063}, "rms_displacement_by_axis_at_298_K_Å": {"Tl": {"a": 0.175, "b": 0.187, "c": 0.167}, "Ag": {"a": 0.213, "b": 0.157, "c": 0.168}, "S": {"a": 0.198, "b": 0.13, "c": 0.147}}}, "measured": ["Measured: standard entropy 136.7 J/(mol K) (298 K, EMF)."], "structure": {"cell": {"a": 9.235, "b": 4.4, "c": 7.181}, "sites": [["Tl", "4c", -0.0011, 0.25, 0.2279], ["Ag", "4c", 0.2349, 0.25, 0.5721], ["S", "4c", 0.3053, 0.25, 0.9105]], "relaxed_in": "r²SCAN", "starting_structure": "a calculated one from the Materials Project"}, "ground_state": {"method": "r²SCAN", "program": "dft", "energy_above_hull_meV_per_atom": 13, "magnetic_order": "none"}, "notes_on_the_results": {"notes": ["The optical frequencies at Γ are without the shift of the longitudinal modes, which takes none above the highest.", "The zone's boundary is listed only where a wave doubles the cell. The softest mode there has 71% of its kinetic energy on Tl and 23% on Ag, and moves the atoms mostly along b. Tl moves furthest.", "The remaining notes are on the crystal's structure and ground state.", "The crystal's relaxation moved far from the starting structure."]}, "run_times": {"this_property": ["r²SCAN single point (12 atoms, 256 k-points): 33 s on 4 vCPUs (AMD EPYC).", "r²SCAN single point, 51 runs: from 23 s (12 atoms, 256 k-points) to 68 s (24 atoms, 128 k-points) on 16 vCPUs (AMD EPYC), summing to 40 min.", "r²SCAN DFPT permittivity and Born charges with their ground state (12 atoms, 144 k-points, further k-points of its own for the field's response): 75 s on 16 vCPUs (AMD EPYC).", "phonopy, phonon spectrum and thermal properties from given force constants (12 atoms): 2 s on 4 vCPUs (AMD EPYC).", "phonopy, phonon density of states from given force constants (12 atoms): 2 s on 4 vCPUs (AMD EPYC).", "phonopy, phonon dispersion from given force constants (12 atoms): 1 s on 4 vCPUs (AMD EPYC).", "Together these used 11 vCPU-hours."]}}